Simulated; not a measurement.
{"series": "Br on Te's site in different crystals", "what_changes": "the host, in order of its band gap", "about": "These values are gathered from the members' own records, and the series may have further members that aren't given here. A pair of members is compared in the methods that have both. The methods disagree on it if two put it in opposite orders, each by more than any stated margin, and it's otherwise too close to tell if one is within that margin. Signs are counted likewise. A percentage is null where the mean size is within the margin. Agreement between methods doesn't show that they're right.", "quantities": [{"quantity": "the donor level, at which it stops being positive, in eV below the conduction-band bottom", "methods_and_checks": ["Each member is one guest atom in a supercell at one k-point, corrected for the cell's size, and usually by a larger cell in r²SCAN, which in narrow gaps has four. With VASP its structures were searched for in PBEsol and relaxed in r²SCAN, with rVV10 where that is named. The hybrids HSE06 and DD-RSH-CAM, in our DFT code, start mainly from those and from each other's, and r²SCAN's levels are set against HSE06's band edges, so the three aren't independent. Spin–orbit coupling is left out. Where an element has several sites, members may be on different ones. A value that isn't settled is left out, and the members' own records have further doubts. On 104 measured levels r²SCAN was 14% of the gap off on average, which passed our mark. It missed on 3d metals on a site and in Ge. On 105 measured levels HSE06 was 13% of the gap off on average, which passed our mark. It missed on 3d metals on a site, on interstitials and in Ge. On 98 measured levels DD-RSH-CAM was 16% of the gap off on average, which passed our mark. It missed on 3d metals on a site, on interstitials, in Ge, on single acceptors, on interstitial hydrogen and on 3d metals. The tests of the method as it's run here weren't blind: the calculation, and our rules for which values count, were refined after results on those cases had been seen, though nothing was fitted to them. In earlier blind tests against measurement, all three passed our mark on hydrogen and missed it on single donors, and r²SCAN passed it on 3d metals and missed it on single acceptors. A level in the gap is never negative, so the tally of signs says nothing here."], "members": [{"member": "Sb2Te3 (R-3m)", "note": "A hydrogen-like model gives it in each method.", "r²SCAN+rVV10": 0.0, "HSE06": 0.0, "DD-RSH-CAM": 0.0}, {"member": "Te (P3_121)", "r²SCAN+rVV10": 0.12, "HSE06": 0.12, "DD-RSH-CAM": 0.03}, {"member": "BiSbTe3 (P2/m)", "note": "A hydrogen-like model gives it in each method.", "r²SCAN+rVV10": 0.0, "HSE06": 0.0, "DD-RSH-CAM": 0.0}, {"member": "GeTe (R3m)", "note": "A hydrogen-like model gives it in each method.", "r²SCAN+rVV10": 0.0, "HSE06": 0.0, "DD-RSH-CAM": 0.0}, {"member": "Bi3SbTe6 (R-3m)", "note": "A hydrogen-like model gives it in each method.", "r²SCAN+rVV10": 0.0, "HSE06": 0.0, "DD-RSH-CAM": 0.0}, {"member": "Bi2Te3 (R-3m)", "note": "A hydrogen-like model gives it in each method.", "r²SCAN+rVV10": 0.0, "HSE06": 0.0, "DD-RSH-CAM": 0.0}, {"member": "MoTe2 (P6_3/mmc)", "r²SCAN+rVV10": 0.16, "HSE06": 0.39, "DD-RSH-CAM": 0.39}, {"member": "CdTe (F-43m)", "note": "A hydrogen-like model gives it in each method.", "r²SCAN+rVV10": 0.01, "HSE06": 0.01, "DD-RSH-CAM": 0.01}, {"member": "ZnTe (F-43m)", "note": "It is (+1/−1) in DD-RSH-CAM. It isn't settled in r²SCAN+rVV10 and HSE06.", "DD-RSH-CAM": 0.61}, {"member": "Mg3CdTe4 (P-43m)", "note": "It is (+1/−1) in DD-RSH-CAM. It isn't settled in r²SCAN+rVV10 and HSE06.", "DD-RSH-CAM": 0.53}], "agreement": {"margin": 0.05, "all methods": {"on_each_member's_sign": {"agree": 1, "disagree": 0, "too_close_to_tell": 7}, "on_each_pair's_order": {"agree": 6, "disagree": 0, "too_close_to_tell": 22}}, "r²SCAN+rVV10 against DD-RSH-CAM": {"on_each_member's_sign": {"agree": 1, "disagree": 0, "too_close_to_tell": 7}, "on_each_pair's_order": {"agree": 6, "disagree": 0, "too_close_to_tell": 22}, "mean_difference": -0.0175, "mean_absolute_difference_as_percent_of_the_mean_size": 74.4, "mean_absolute_difference_in_changes_between_members_as_percent_of_their_mean_size": 77.0}, "HSE06 against DD-RSH-CAM": {"on_each_member's_sign": {"agree": 1, "disagree": 0, "too_close_to_tell": 7}, "on_each_pair's_order": {"agree": 7, "disagree": 0, "too_close_to_tell": 21}, "mean_difference": 0.0112, "mean_absolute_difference_as_percent_of_the_mean_size": 20.9, "mean_absolute_difference_in_changes_between_members_as_percent_of_their_mean_size": 21.6}}}, {"quantity": "the acceptor level, at which it turns negative, in eV above the valence-band top", "methods_and_checks": ["Each member is one guest atom in a supercell at one k-point, corrected for the cell's size, and usually by a larger cell in r²SCAN, which in narrow gaps has four. With VASP its structures were searched for in PBEsol and relaxed in r²SCAN, with rVV10 where that is named. The hybrids HSE06 and DD-RSH-CAM, in our DFT code, start mainly from those and from each other's, and r²SCAN's levels are set against HSE06's band edges, so the three aren't independent. Spin–orbit coupling is left out. Where an element has several sites, members may be on different ones. A value that isn't settled is left out, and the members' own records have further doubts. On 104 measured levels r²SCAN was 14% of the gap off on average, which passed our mark. It missed on 3d metals on a site and in Ge. On 105 measured levels HSE06 was 13% of the gap off on average, which passed our mark. It missed on 3d metals on a site, on interstitials and in Ge. On 98 measured levels DD-RSH-CAM was 16% of the gap off on average, which passed our mark. It missed on 3d metals on a site, on interstitials, in Ge, on single acceptors, on interstitial hydrogen and on 3d metals. The tests of the method as it's run here weren't blind: the calculation, and our rules for which values count, were refined after results on those cases had been seen, though nothing was fitted to them. In earlier blind tests against measurement, all three passed our mark on hydrogen and missed it on single donors, and r²SCAN passed it on 3d metals and missed it on single acceptors. A level in the gap is never negative, so the tally of signs says nothing here."], "members": [{"member": "Sb2Te3 (R-3m)", "note": "None was found in each method."}, {"member": "Te (P3_121)", "r²SCAN+rVV10": 0.55, "HSE06": 0.58, "DD-RSH-CAM": 0.41}, {"member": "BiSbTe3 (P2/m)", "note": "None is counted, though there may be one, in each method."}, {"member": "GeTe (R3m)", "note": "None was found in each method."}, {"member": "Bi3SbTe6 (R-3m)", "note": "None is counted, though there may be one, in each method."}, {"member": "Bi2Te3 (R-3m)", "note": "None was found in each method."}, {"member": "MoTe2 (P6_3/mmc)", "note": "None was found in r²SCAN+rVV10.", "HSE06": 1.01, "DD-RSH-CAM": 0.94}, {"member": "CdTe (F-43m)", "note": "None was found in each method."}, {"member": "ZnTe (F-43m)", "note": "It is (+1/−1) in DD-RSH-CAM. It isn't settled in r²SCAN+rVV10 and HSE06.", "DD-RSH-CAM": 2.19}, {"member": "Mg3CdTe4 (P-43m)", "note": "It is (+1/−1) in DD-RSH-CAM. It isn't settled in r²SCAN+rVV10 and HSE06.", "DD-RSH-CAM": 2.83}], "agreement": {"margin": 0.05, "all methods": {"on_each_member's_sign": {"agree": 2, "disagree": 0}, "on_each_pair's_order": {"agree": 1, "disagree": 0}}, "HSE06 against DD-RSH-CAM": {"on_each_member's_sign": {"agree": 2, "disagree": 0}, "on_each_pair's_order": {"agree": 1, "disagree": 0}, "mean_difference": 0.12, "mean_absolute_difference_as_percent_of_the_mean_size": 17.8, "mean_absolute_difference_in_changes_between_members_as_percent_of_their_mean_size": 18.9}}}, {"quantity": "formation energy from the elements at 0 K, with the Fermi level in mid-gap, in eV", "methods_and_checks": ["The guest comes from its element at 0 K, and any atom that it replaces returns to its own, so no compound limits their chemical potentials. The Fermi level is in the middle of HSE06's gap, and each method has its own lowest charge there. The elements have r²SCAN's structures and magnetic orders in each method, but for weak moments and moves worth under 0.05 eV, and any change that r²SCAN found in a larger supercell is added in each. Unless it's noted otherwise, the r²SCAN and rev-vdW-DF2 values are VASP's, shifted by our DFT code's difference from it on single points in r²SCAN. The HSE06 value comes from the same code and supercells as its levels, with no dispersion forces. The rev-vdW-DF2 value comes from single points in VASP on r²SCAN's structures and spins, at each charge within 0.5 eV of the lowest in r²SCAN. HSE06's and rev-vdW-DF2's formation energies haven't been checked against measurements."], "members": [{"member": "Sb2Te3 (R-3m)", "r²SCAN+rVV10": -0.38, "HSE06": -0.37, "rev-vdW-DF2": -0.34}, {"member": "Te (P3_121)", "r²SCAN+rVV10": 0.05, "HSE06": 0.16, "rev-vdW-DF2": -0.01}, {"member": "BiSbTe3 (P2/m)", "r²SCAN+rVV10": -0.55, "HSE06": -0.54, "rev-vdW-DF2": -0.49}, {"member": "GeTe (R3m)", "r²SCAN+rVV10": 0.23, "HSE06": 0.27, "rev-vdW-DF2": 0.13}, {"member": "Bi3SbTe6 (R-3m)", "r²SCAN+rVV10": -0.61, "HSE06": -0.59, "rev-vdW-DF2": -0.55}, {"member": "Bi2Te3 (R-3m)", "r²SCAN+rVV10": -0.69, "HSE06": -0.67, "rev-vdW-DF2": -0.61}, {"member": "MoTe2 (P6_3/mmc)", "r²SCAN+rVV10": 0.24, "HSE06": 0.47, "rev-vdW-DF2": 0.31}, {"member": "CdTe (F-43m)", "r²SCAN+rVV10": -0.31, "HSE06": -0.32, "rev-vdW-DF2": -0.34}, {"member": "ZnTe (F-43m)", "r²SCAN+rVV10": 0.37, "HSE06": 0.33, "rev-vdW-DF2": 0.3}], "agreement": {"margin": 0.1, "all methods": {"on_each_member's_sign": {"agree": 8, "disagree": 0, "too_close_to_tell": 1}, "on_each_pair's_order": {"agree": 30, "disagree": 1, "too_close_to_tell": 5}}, "HSE06 against r²SCAN+rVV10": {"on_each_member's_sign": {"agree": 8, "disagree": 0, "too_close_to_tell": 1}, "on_each_pair's_order": {"agree": 30, "disagree": 1, "too_close_to_tell": 5}, "mean_difference": 0.0433, "mean_absolute_difference_as_percent_of_the_mean_size": 14.3, "mean_absolute_difference_in_changes_between_members_as_percent_of_their_mean_size": 17.2}, "rev-vdW-DF2 against r²SCAN+rVV10": {"on_each_member's_sign": {"agree": 8, "disagree": 0, "too_close_to_tell": 1}, "on_each_pair's_order": {"agree": 31, "disagree": 0, "too_close_to_tell": 5}, "mean_difference": 0.00556, "mean_absolute_difference_as_percent_of_the_mean_size": 16.6, "mean_absolute_difference_in_changes_between_members_as_percent_of_their_mean_size": 16.7}}}]}